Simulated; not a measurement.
{"formula": "Ga2TeSe2", "space_group": "Cc", "property": "lattice thermal conductivity", "of": {"temperature_K": 600}, "method": {"name": "the phonons' Boltzmann equation with three-phonon, four-phonon and isotope scattering, and wave-like tunnelling between branches, on forces from r²SCAN+rVV10", "program": "The DFT code, phono3py 4.13 and FourPhonon 1.3, with our own scripts for the force constants", "known_error": "In our test of r²SCAN near 300 K on 44 crystals that are bonded in three dimensions, it lay typically 13% above single crystals' measured values and 50% above polycrystals', and one in ten was off by a factor of 2."}, "notes": ["Te and Se are ordered here on sites with like surroundings, over which a real sample may mix them at random. The conductivity is the ordered model's. Scattering by disorder is left out, so the disordered alloy's may be several times lower, above all where it mixes unlike masses.", "The conductivity is a mean over directions, for the perfect lattice as it is at 0 K, whether or not that survives to this temperature.", "The force constants were fitted to the forces in 142 randomly displaced supercells, with Born charges found by perturbation theory with r²SCAN.", "The strongest bonds set the cubic forces' share, which says little of a loosely held atom.", "The carriers' medians are weighted by the heat that each mode carries, and that of the free path needn't be the product of the other two. These medians follow whichever modes still carry the heat, so more scattering can raise them.", "Branches are counted from the lowest at each wavevector.", "The phonons' mesh has 990 wavevectors, and a listed mode's share of the heat is that of all its equivalent wavevectors together. The modes nearest Γ also stand for the longer waves that the mesh misses, so their shares, and those of the lowest frequencies, depend on the mesh. The four-phonon rates are sampled at random, so the lifetime and share of a mode that is scattered mostly that way can be far off.", "Tunnelling between branches is in the conductivity, and is left out of the shares of the heat and of the medians.", "An element's sites are numbered in the order in which the structure lists them.", "Wavevectors q are in the reciprocal axes of the conventional cell.", "The values leave out spin–orbit coupling.", "The remaining notes are on the crystal's structure and ground state.", "The gap in r²SCAN+rVV10 is typically 20 to 30% too narrow, by our tests."], "caution": "The crystal's structure or ground state is in some doubt; see the notes after the results.", "values": {"conductivity_W_per_m_K": 1.3, "conductivity_by_axis_W_per_m_K": {"a": 1.3, "b": 1.0, "c": 1.7}, "principal_conductivities_W_per_m_K": [1.0, 1.2, 1.7], "isotopically_pure_conductivity_W_per_m_K": 1.3, "conductivity_in_100_nm_grains_W_per_m_K": 0.96, "conductivity_by_axis_within_one_100_nm_grain_W_per_m_K": {"a": 0.96, "b": 0.76, "c": 1.2}, "frequency_below_which_heat_is_carried_in_100_nm_grains_cm-1": {"50%": 34, "90%": 87}, "percent_of_heat_by_the_lowest_three_branches_in_100_nm_grains": 73, "lattice_thermal_diffusivity_mm2_per_s": 0.88, "isochoric_heat_capacity_MJ_per_m3_K": 1.49, "heat_carriers": {"median_free_path_nm": 30, "median_speed_km_per_s": 1.7, "median_lifetime_ps": 16, "percent_of_heat_capacity_that_carries_half_the_heat": 0.7}, "frequency_below_which_heat_is_carried_cm-1": {"50%": 28, "90%": 77}, "percent_of_heat_by_frequency_cm-1": {"0 to 20": 24, "20 to 40": 49, "40 to 60": 12, "60 to 80": 7, "80 to 100": 4, "100 to 120": 1, "over 120": 4}, "percent_of_heat_by_branch": {"1": 31, "2": 28, "3": 22, "4": 2, "5": 1, "6": 1, "7 to 30": 15}, "modes_that_carry_the_most_heat": [{"branch": 3, "at": "q = (0, 1/11, 1/9)", "equivalent_wavevectors": 4, "frequency_cm-1": 26, "speed_km_per_s": 3.6, "lifetime_ps": 22, "percent_of_heat": 2.3}, {"branch": 3, "at": "q = (1/5, 1/11, −1/9)", "equivalent_wavevectors": 4, "frequency_cm-1": 24, "speed_km_per_s": 3.1, "lifetime_ps": 26, "percent_of_heat": 2.1}, {"branch": 3, "at": "q = (1/5, 0, −1/9)", "equivalent_wavevectors": 2, "frequency_cm-1": 20, "speed_km_per_s": 3.3, "lifetime_ps": 37, "percent_of_heat": 2.1}, {"branch": 1, "at": "q = (0, 0, 1/9)", "equivalent_wavevectors": 2, "frequency_cm-1": 11, "speed_km_per_s": 1.9, "lifetime_ps": 120, "percent_of_heat": 2.0}, {"branch": 3, "at": "q = (0, 0, 1/9)", "equivalent_wavevectors": 2, "frequency_cm-1": 23, "speed_km_per_s": 3.9, "lifetime_ps": 24, "percent_of_heat": 1.8}, {"branch": 3, "at": "q = (1/5, 1/11, 0)", "equivalent_wavevectors": 4, "frequency_cm-1": 25, "speed_km_per_s": 3.0, "lifetime_ps": 23, "percent_of_heat": 1.7}, {"branch": 3, "at": "q = (1/5, 0, 0)", "equivalent_wavevectors": 2, "frequency_cm-1": 22, "speed_km_per_s": 3.1, "lifetime_ps": 32, "percent_of_heat": 1.6}, {"branch": 3, "at": "q = (0, 1/11, 0)", "equivalent_wavevectors": 2, "frequency_cm-1": 13, "speed_km_per_s": 2.9, "lifetime_ps": 53, "percent_of_heat": 1.6}], "heat_capacity_weighted_anharmonic_linewidth_percent_of_frequency": 3.5, "that_linewidth_without_four_phonon_scattering_percent": 1.8, "cubic_forces_at_classical_thermal_displacements_percent_of_harmonic": 26, "four_phonon_percent_of_heat_carrying_phonons_scattering": 29, "tunnelling_percent_of_conductivity": 9}, "structure": {"cell": {"a": 11.899, "b": 7.017, "c": 7.638, "beta": 120.88}, "sites": [["Ga", "4a", 0, 0.0547, 0], ["Ga", "4a", 0.1673, 0.3934, 0.5057], ["Te", "4a", 0.0171, 0.4164, 0.1082], ["Se", "4a", 0.2065, 0.0895, 0.6528], ["Se", "4a", 0.3642, 0.4118, 0.1246]], "relaxed_in": "r²SCAN+rVV10", "starting_structure": "a calculated one from the Open Quantum Materials Database"}, "ground_state": {"method": "r²SCAN+rVV10", "program": "dft", "energy_above_hull_meV_per_atom": 26, "magnetic_order": "none"}, "notes_on_the_results": {"notes": ["The direction of the lowest principal value lies along b.", "The conductivity would be 55% higher without four-phonon scattering, and unchanged in the relaxation-time approximation.", "Our own correction for the longest sound waves, which phono3py's mesh samples poorly, gives 12% of the conductivity.", "The grains' walls are taken to scatter every phonon. The conductivity in grains includes 0.12 W/(m K) of tunnelling, which was calculated again with the walls' scattering added to the modes' widths. The values by axis within one grain include tunnelling.", "Tunnelling isn't calculated again for the mean values without four-phonon scattering and with one isotope of each element, but is held at 0.12 W/(m K).", "By the fitted force constants, the lowest optical mode at Γ is 44 cm⁻¹, with 55% of its kinetic energy on Se (51% on Se1), 24% on Te and 21% on Ga (11% on Ga1); and the lowest mode of the waves that double the cell, at q = (1/2, 1/2, 0), is 37 cm⁻¹, with 39% of its kinetic energy on Se (22% on Se2 and 17% on Se1), 34% on Ga (18% on Ga2 and 15% on Ga1) and 27% on Te. Under 40 cm⁻¹ the fit can be off by tens of cm⁻¹, and can hide a weak instability. A mode can be low because its atoms are heavy, so these shares needn't show which atom is held most loosely.", "A separate calculation of its harmonic spectrum, by frozen waves, found no imaginary mode at its own wavevectors.", "The remaining notes are on the crystal's structure and ground state.", "The crystal lies 26 meV per atom above another structure of this formula, one from the Materials Project in space group I4_1md."]}, "run_times": {"this_property": ["Drawing of randomly displaced supercells: 1 s on 4 vCPUs (Intel Xeon).", "r²SCAN+rVV10 single point, 146 runs: from 5 s (30 atoms, 12 k-points) to 78 s (50 atoms, 18 k-points) on 16 vCPUs, summing to 42 min.", "r²SCAN DFPT permittivity and Born charges with their ground state (10 atoms, 60 k-points, further k-points of its own for the field's response): 44 s on 16 vCPUs (AMD EPYC).", "phono3py and FourPhonon, phonon Boltzmann transport with three-phonon scattering and randomly sampled four-phonon processes, after a fit of force constants to given forces (10 atoms, 990 three-phonon q-points): 5.3 min on 16 vCPUs (AMD EPYC).", "Together these used 13 vCPU-hours."]}}